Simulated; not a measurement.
{"material": "amorphous Sc₀.₅Y₀.₅O₁.₀₉N₀.₂₇ on GaN", "family": "amorphous insulators on GaN and silicon carbide", "design": {"channel": "GaN", "host": "Y", "guest": "Sc", "share": 0.5, "nitrogen": 0.2}, "what": "one periodic stack of amorphous Sc₀.₅Y₀.₅O₁.₀₉N₀.₂₇ and GaN(0001), with two interfaces", "formula": "Ga120Sc23Y23H18N134O57", "method": "Quenched from the melt with the learned potential PET-MAD, and partly relaxed in r²SCAN with the channel's inner planes held. The barriers use this stack's line-up, HSE06 edges for the channel, and dielectric-dependent PBE0 edges for the vibrating glass. The channel is two mirrored halves, whose backs are capped with hydrogen and face each other across a gap.", "check_against_measurements": {"summary": "Barriers for holes were compared with 18 photoemission values from three groups, mostly of simple oxides on GaN. A change of insulator within one group's values was 0.63 eV off, against 1.03 eV for predicting no change, but among the metal oxides alone it was hardly better than predicting no change. Barriers for electrons failed the same check (1.6 eV off, no better than no change), and oxynitrides, the interface's own dipole and the other properties are unchecked.", "properties": {"barrier for holes": {"bar": "missed, with an error in a change of 0.63 eV, where 0.5 was allowed and predicting no change gives 1.03", "least_change_taken_as_resolved": "0.65 eV"}}, "failed": {"barrier for electrons": "an error in a change of 1.63 eV, against a bar of 0.50 and 1.60 for predicting no change"}}, "known_limit": "Against 12 measured cases on GaN and SiC, ten of this method's conduction edges were within about 0.8 eV, as often high as low. MgO's was about 3 eV too low, and that of an oxide of Al and Ti 1.5 eV too high. So a change in the barrier for electrons between insulators was no better than predicting none.", "caveats": ["By our own rule, a cell is partly crystallised if its cations' strongest Bragg peak is over half a perfect crystal's. Glassy ones have 0.15 to 0.4 of it, and some lie between.", "The hybrid's gaps of these glasses can miss those of real films by about 2 eV either way. Silica's is 9.9 eV against a measured 8.9 (Afanas'ev and Stesmans, 2000), and MgO's barriers on GaN are 2.3 eV for holes and 0.1 for electrons, against a measured 1.2 and 2.8 (Supardan and colleagues, 2019)."], "quench_ps": 13.8, "partly_crystallised": false, "strongest_bragg_peak_of_the_cations": 0.313, "barriers_ev": {"electrons": 1.128, "holes": -0.162}, "r2scan_gap_at_one_k_point_ev": 1.822, "largest_force_left_ev_angstrom": 0.047, "structure_from_learned_potential": {"lattice_angstrom": [[9.567, 5.524, 0.0], [-9.567, 5.524, 0.0], [0.0, 0.0, 47.453]], "sites_fractional": [["Ga", 0.0117, 0.4984, 0.588], ["Ga", 0.1654, 0.8341, 0.5939], ["Ga", 0.0032, 0.0023, 0.593], ["Ga", 0.1621, 0.3258, 0.5906], ["Ga", 0.3395, 0.6639, 0.5795], ["Ga", 0.3423, 0.1737, 0.5961], ["Ga", 0.4915, 0.5009, 0.5939], ["Ga", 0.6692, 0.8327, 0.5937], ["Ga", 0.49, 0.9891, 0.5907], ["Ga", 0.6675, 0.3365, 0.5923], ["Ga", 0.8354, 0.6688, 0.5904], ["Ga", 0.8269, 0.1644, 0.5915], ["N", 0.1738, 0.6722, 0.5764], ["N", 0.3303, 0.0007, 0.5788], ["N", 0.1717, 0.1632, 0.5784], ["N", 0.3264, 0.4909, 0.5753], ["N", 0.5073, 0.833, 0.5761], ["N", 0.5035, 0.3404, 0.5788], ["N", 0.6655, 0.6658, 0.5789], ["N", 0.8338, 0.9993, 0.5789], ["N", 0.6586, 0.1629, 0.5788], ["N", 0.8412, 0.5022, 0.5781], ["N", 0.0016, 0.8351, 0.5782], ["N", 0.9954, 0.3253, 0.5767], ["Ga", 0.1651, 0.6684, 0.535], ["Ga", 0.3322, 0.001, 0.5375], ["Ga", 0.1679, 0.1649, 0.5374], ["Ga", 0.3328, 0.4953, 0.5346], ["Ga", 0.5046, 0.8369, 0.5349], ["Ga", 0.4997, 0.3335, 0.5377], ["Ga", 0.6659, 0.6663, 0.5374], ["Ga", 0.8341, 0.9998, 0.5374], ["Ga", 0.6659, 0.167, 0.5371], ["Ga", 0.8332, 0.5001, 0.5366], ["Ga", 0.0005, 0.8343, 0.537], ["Ga", 0.9994, 0.3313, 0.536], ["N", 0.0, 0.5, 0.523], ["N", 0.1667, 0.8333, 0.523], ["N", 0.0, 0.0, 0.523], ["N", 0.1667, 0.3333, 0.523], ["N", 0.3333, 0.6667, 0.523], ["N", 0.3333, 0.1667, 0.523], ["N", 0.5, 0.5, 0.523], ["N", 0.6667, 0.8333, 0.523], ["N", 0.5, 0.0, 0.523], ["N", 0.6667, 0.3333, 0.523], ["N", 0.8333, 0.6667, 0.523], ["N", 0.8333, 0.1667, 0.523], ["Ga", 0.0, 0.5, 0.4818], ["Ga", 0.1667, 0.8333, 0.4818], ["Ga", 0.0, 0.0, 0.4818], ["Ga", 0.1667, 0.3333, 0.4818], ["Ga", 0.3333, 0.6667, 0.4818], ["Ga", 0.3333, 0.1667, 0.4818], ["Ga", 0.5, 0.5, 0.4818], ["Ga", 0.6667, 0.8333, 0.4818], ["Ga", 0.5, 0.0, 0.4818], ["Ga", 0.6667, 0.3333, 0.4818], ["Ga", 0.8333, 0.6667, 0.4818], ["Ga", 0.8333, 0.1667, 0.4818], ["N", 0.1667, 0.6667, 0.4683], ["N", 0.3333, 1.0, 0.4683], ["N", 0.1667, 0.1667, 0.4683], ["N", 0.3333, 0.5, 0.4683], ["N", 0.5, 0.8333, 0.4683], ["N", 0.5, 0.3333, 0.4683], ["N", 0.6667, 0.6667, 0.4683], ["N", 0.8333, 1.0, 0.4683], ["N", 0.6667, 0.1667, 0.4683], ["N", 0.8333, 0.5, 0.4683], ["N", 0.0, 0.8333, 0.4683], ["N", 1.0, 0.3333, 0.4683], ["Ga", 0.1667, 0.6667, 0.4271], ["Ga", 0.3333, 1.0, 0.4271], ["Ga", 0.1667, 0.1667, 0.4271], ["Ga", 0.3333, 0.5, 0.4271], ["Ga", 0.5, 0.8333, 0.4271], ["Ga", 0.5, 0.3333, 0.4271], ["Ga", 0.6667, 0.6667, 0.4271], ["Ga", 0.8333, 1.0, 0.4271], ["Ga", 0.6667, 0.1667, 0.4271], ["Ga", 0.8333, 0.5, 0.4271], ["Ga", 0.0, 0.8333, 0.4271], ["Ga", 1.0, 0.3333, 0.4271], ["N", 0.0, 0.5, 0.4136], ["N", 0.1667, 0.8333, 0.4136], ["N", 0.0, 0.0, 0.4136], ["N", 0.1667, 0.3333, 0.4136], ["N", 0.3333, 0.6667, 0.4136], ["N", 0.3333, 0.1667, 0.4136], ["N", 0.5, 0.5, 0.4136], ["N", 0.6667, 0.8333, 0.4136], ["N", 0.5, 0.0, 0.4136], ["N", 0.6667, 0.3333, 0.4136], ["N", 0.8333, 0.6667, 0.4136], ["N", 0.8333, 0.1667, 0.4136], ["Ga", 0.0, 0.5, 0.3723], ["Ga", 0.1667, 0.8333, 0.3723], ["Ga", 0.0, 0.0, 0.3723], ["Ga", 0.1667, 0.3333, 0.3723], ["Ga", 0.3333, 0.6667, 0.3723], ["Ga", 0.3333, 0.1667, 0.3723], ["Ga", 0.5, 0.5, 0.3723], ["Ga", 0.6667, 0.8333, 0.3723], ["Ga", 0.5, 0.0, 0.3723], ["Ga", 0.6667, 0.3333, 0.3723], ["Ga", 0.8333, 0.6667, 0.3723], ["Ga", 0.8333, 0.1667, 0.3723], ["N", 0.1667, 0.6667, 0.3589], ["N", 0.3333, 1.0, 0.3589], ["N", 0.1667, 0.1667, 0.3589], ["N", 0.3333, 0.5, 0.3589], ["N", 0.5, 0.8333, 0.3589], ["N", 0.5, 0.3333, 0.3589], ["N", 0.6667, 0.6667, 0.3589], ["N", 0.8333, 1.0, 0.3589], ["N", 0.6667, 0.1667, 0.3589], ["N", 0.8333, 0.5, 0.3589], ["N", 0.0, 0.8333, 0.3589], ["N", 1.0, 0.3333, 0.3589], ["H", 0.3333, 1.0, 0.3374], ["H", 0.1667, 0.1667, 0.3374], ["H", 0.3333, 0.5, 0.3374], ["H", 0.5, 0.8333, 0.3374], ["H", 0.6667, 0.6667, 0.3374], ["H", 0.6667, 0.1667, 0.3374], ["H", 0.8333, 0.5, 0.3374], ["H", 0.0, 0.8333, 0.3374], ["H", 1.0, 0.3333, 0.3374], ["Ga", 0.0047, 0.5028, 0.0003], ["Ga", 0.1687, 0.8413, 0.997], ["Ga", 0.0027, 0.0046, 0.9982], ["Ga", 0.1703, 0.3398, 0.9998], ["Ga", 0.3361, 0.6731, 0.0003], ["Ga", 0.3361, 0.1725, 0.9988], ["Ga", 0.5002, 0.5029, 0.9985], ["Ga", 0.6671, 0.8385, 0.0003], ["Ga", 0.5008, 0.0052, 0.9999], ["Ga", 0.671, 0.3354, 0.9988], ["Ga", 0.8362, 0.6704, 0.0076], ["Ga", 0.8346, 0.1666, 0.0029], ["N", 0.1685, 0.6733, 0.0129], ["N", 0.3337, 0.0054, 0.0132], ["N", 0.1694, 0.1713, 0.013], ["N", 0.3375, 0.5063, 0.0135], ["N", 0.5014, 0.8384, 0.0139], ["N", 0.5049, 0.3386, 0.0122], ["N", 0.6666, 0.669, 0.0128], ["N", 0.8357, 0.9995, 0.0145], ["N", 0.6674, 0.1704, 0.0139], ["N", 0.836, 0.5021, 0.0135], ["N", 0.0025, 0.8382, 0.0136], ["N", 0.0031, 0.3364, 0.0141], ["Ga", 0.1673, 0.6683, 0.0542], ["Ga", 0.3333, 0.0008, 0.0542], ["Ga", 0.1673, 0.1673, 0.0542], ["Ga", 0.3337, 0.5007, 0.0546], ["Ga", 0.4999, 0.8342, 0.0548], ["Ga", 0.5003, 0.3336, 0.054], ["Ga", 0.6645, 0.6667, 0.0552], ["Ga", 0.8341, 0.9995, 0.055], ["Ga", 0.666, 0.1667, 0.0549], ["Ga", 0.8335, 0.4981, 0.0554], ["Ga", 0.0031, 0.8365, 0.0552], ["Ga", 0.0012, 0.3338, 0.055], ["N", 0.0, 0.5, 0.0682], ["N", 0.1667, 0.8333, 0.0682], ["N", 0.0, 0.0, 0.0682], ["N", 0.1667, 0.3333, 0.0682], ["N", 0.3333, 0.6667, 0.0682], ["N", 0.3333, 0.1667, 0.0682], ["N", 0.5, 0.5, 0.0682], ["N", 0.6667, 0.8333, 0.0682], ["N", 0.5, 0.0, 0.0682], ["N", 0.6667, 0.3333, 0.0682], ["N", 0.8333, 0.6667, 0.0682], ["N", 0.8333, 0.1667, 0.0682], ["Ga", 0.0, 0.5, 0.1095], ["Ga", 0.1667, 0.8333, 0.1095], ["Ga", 0.0, 0.0, 0.1095], ["Ga", 0.1667, 0.3333, 0.1095], ["Ga", 0.3333, 0.6667, 0.1095], ["Ga", 0.3333, 0.1667, 0.1095], ["Ga", 0.5, 0.5, 0.1095], ["Ga", 0.6667, 0.8333, 0.1095], ["Ga", 0.5, 0.0, 0.1095], ["Ga", 0.6667, 0.3333, 0.1095], ["Ga", 0.8333, 0.6667, 0.1095], ["Ga", 0.8333, 0.1667, 0.1095], ["N", 0.1667, 0.6667, 0.123], ["N", 0.3333, 1.0, 0.123], ["N", 0.1667, 0.1667, 0.123], ["N", 0.3333, 0.5, 0.123], ["N", 0.5, 0.8333, 0.123], ["N", 0.5, 0.3333, 0.123], ["N", 0.6667, 0.6667, 0.123], ["N", 0.8333, 1.0, 0.123], ["N", 0.6667, 0.1667, 0.123], ["N", 0.8333, 0.5, 0.123], ["N", 0.0, 0.8333, 0.123], ["N", 1.0, 0.3333, 0.123], ["Ga", 0.1667, 0.6667, 0.1642], ["Ga", 0.3333, 1.0, 0.1642], ["Ga", 0.1667, 0.1667, 0.1642], ["Ga", 0.3333, 0.5, 0.1642], ["Ga", 0.5, 0.8333, 0.1642], ["Ga", 0.5, 0.3333, 0.1642], ["Ga", 0.6667, 0.6667, 0.1642], ["Ga", 0.8333, 1.0, 0.1642], ["Ga", 0.6667, 0.1667, 0.1642], ["Ga", 0.8333, 0.5, 0.1642], ["Ga", 0.0, 0.8333, 0.1642], ["Ga", 1.0, 0.3333, 0.1642], ["N", 0.0, 0.5, 0.1777], ["N", 0.1667, 0.8333, 0.1777], ["N", 0.0, 0.0, 0.1777], ["N", 0.1667, 0.3333, 0.1777], ["N", 0.3333, 0.6667, 0.1777], ["N", 0.3333, 0.1667, 0.1777], ["N", 0.5, 0.5, 0.1777], ["N", 0.6667, 0.8333, 0.1777], ["N", 0.5, 0.0, 0.1777], ["N", 0.6667, 0.3333, 0.1777], ["N", 0.8333, 0.6667, 0.1777], ["N", 0.8333, 0.1667, 0.1777], ["Ga", 0.0, 0.5, 0.2189], ["Ga", 0.1667, 0.8333, 0.2189], ["Ga", 0.0, 0.0, 0.2189], ["Ga", 0.1667, 0.3333, 0.2189], ["Ga", 0.3333, 0.6667, 0.2189], ["Ga", 0.3333, 0.1667, 0.2189], ["Ga", 0.5, 0.5, 0.2189], ["Ga", 0.6667, 0.8333, 0.2189], ["Ga", 0.5, 0.0, 0.2189], ["Ga", 0.6667, 0.3333, 0.2189], ["Ga", 0.8333, 0.6667, 0.2189], ["Ga", 0.8333, 0.1667, 0.2189], ["N", 0.1667, 0.6667, 0.2324], ["N", 0.3333, 1.0, 0.2324], ["N", 0.1667, 0.1667, 0.2324], ["N", 0.3333, 0.5, 0.2324], ["N", 0.5, 0.8333, 0.2324], ["N", 0.5, 0.3333, 0.2324], ["N", 0.6667, 0.6667, 0.2324], ["N", 0.8333, 1.0, 0.2324], ["N", 0.6667, 0.1667, 0.2324], ["N", 0.8333, 0.5, 0.2324], ["N", 0.0, 0.8333, 0.2324], ["N", 1.0, 0.3333, 0.2324], ["H", 0.3333, 1.0, 0.2539], ["H", 0.1667, 0.1667, 0.2539], ["H", 0.3333, 0.5, 0.2539], ["H", 0.5, 0.8333, 0.2539], ["H", 0.6667, 0.6667, 0.2539], ["H", 0.6667, 0.1667, 0.2539], ["H", 0.8333, 0.5, 0.2539], ["H", 0.0, 0.8333, 0.2539], ["H", 1.0, 0.3333, 0.2539], ["N", 0.1579, 0.8124, 0.6338], ["Y", 0.6222, 0.3031, 0.6725], ["N", 0.9049, 0.8233, 0.7893], ["O", 0.6227, 0.273, 0.7228], ["O", 0.2133, 0.0429, 0.842], ["O", 0.7815, 0.8648, 0.8518], ["O", 0.7528, 0.1115, 0.8512], ["O", 0.0579, 0.5097, 0.6263], ["N", 0.8136, 0.582, 0.7479], ["O", 0.8014, 0.1512, 0.6305], ["O", 0.5993, 0.3691, 0.7782], ["N", 0.0619, 0.226, 0.8529], ["O", 0.4543, 0.9032, 0.7352], ["Sc", 0.1647, 0.1859, 0.9399], ["Y", 0.2144, 0.8427, 0.838], ["Y", 0.8793, 0.0568, 0.8792], ["O", 0.7555, 0.0448, 0.7962], ["O", 0.9708, 0.0296, 0.726], ["Sc", 0.7822, 0.386, 0.7596], ["O", 0.5337, 0.4415, 0.6849], ["O", 0.2042, 0.5432, 0.9057], ["Y", 0.1528, 0.6716, 0.9366], ["O", 0.4969, 0.6865, 0.8567], ["O", 0.44, 0.9137, 0.8543], ["Sc", 0.0268, 0.864, 0.6553], ["Y", 0.6559, 0.7107, 0.8893], ["Sc", 0.8907, 0.6234, 0.7087], ["Y", 0.8584, 0.544, 0.8815], ["Y", 0.9734, 0.1638, 0.6557], ["N", 0.2239, 0.6169, 0.8413], ["O", 0.7117, 0.372, 0.6301], ["Sc", 0.1422, 0.3575, 0.8877], ["Sc", 0.168, 0.1821, 0.8236], ["O", 0.5266, 0.2511, 0.8514], ["Sc", 0.1627, 0.0684, 0.7207], ["O", 0.3476, 0.8503, 0.9122], ["O", 0.2505, 0.5356, 0.7821], ["Y", 0.041, 0.4445, 0.7061], ["O", 0.8477, 0.7584, 0.6851], ["Sc", 0.3464, 0.0142, 0.6524], ["N", 0.3521, 0.3681, 0.8138], ["Y", 0.3289, 0.1836, 0.8781], ["O", 0.8262, 0.1528, 0.9646], ["Sc", 0.1122, 0.5644, 0.8041], ["O", 0.8711, 0.297, 0.7351], ["N", 0.3816, 0.1967, 0.6355], ["Y", 0.9037, 0.23, 0.8174], ["Sc", 0.2747, 0.3699, 0.7727], ["O", 0.3449, 0.1889, 0.9589], ["Y", 0.6871, 0.6403, 0.7753], ["O", 0.0702, 0.6521, 0.7281], ["Sc", 0.3772, 0.5743, 0.8233], ["Y", 0.2611, 0.8411, 0.7123], ["O", 0.4657, 0.5281, 0.7544], ["Y", 0.4683, 0.7334, 0.756], ["O", 0.2432, 0.662, 0.6852], ["O", 0.7624, 0.0171, 0.685], ["O", 0.4714, 0.1731, 0.9084], ["O", 0.005, 0.4922, 0.9616], ["Sc", 0.8268, 0.9989, 0.9424], ["Y", 0.6458, 0.0876, 0.7184], ["O", 0.8027, 0.3338, 0.894], ["O", 0.4479, 0.9164, 0.6278], ["Y", 0.3234, 0.3469, 0.6566], ["Sc", 0.3382, 0.0138, 0.9377], ["O", 0.1448, 0.2987, 0.6283], ["Sc", 0.6338, 0.9966, 0.651], ["O", 0.6851, 0.0119, 0.91], ["O", 0.1961, 0.3585, 0.961], ["O", 0.6628, 0.836, 0.6332], ["O", 0.1621, 0.9235, 0.7442], ["Sc", 0.8005, 0.8865, 0.7085], ["N", 0.1912, 0.9747, 0.6846], ["Y", 0.2608, 0.6809, 0.6422], ["O", 0.8512, 0.8806, 0.9094], ["Sc", 0.5453, 0.3732, 0.8185], ["O", 0.66, 0.8483, 0.9616], ["O", 0.0687, 0.2013, 0.7896], ["N", 0.0034, 0.0102, 0.9587], ["O", 0.9889, 0.7149, 0.8506], ["Y", 0.8579, 0.3151, 0.9377], ["Sc", 0.9003, 0.5263, 0.6416], ["Y", 0.5493, 0.3712, 0.9336], ["O", 0.9822, 0.6771, 0.9137], ["O", 0.6658, 0.5255, 0.8981], ["Sc", 0.8637, 0.7641, 0.8299], ["O", 0.9101, 0.4111, 0.7963], ["Sc", 0.3494, 0.5252, 0.9382], ["O", 0.6904, 0.5792, 0.8228], ["Y", 0.51, 0.3801, 0.7321], ["O", 0.9969, 0.9986, 0.6328], ["N", 0.8724, 0.4698, 0.6819], ["Y", 0.6535, 0.6483, 0.6526], ["Y", 0.6066, 0.134, 0.8789], ["O", 0.3053, 0.3433, 0.906], ["O", 0.1205, 0.3164, 0.6853], ["O", 0.526, 0.7319, 0.7993], ["Sc", 0.0177, 0.8693, 0.9298], ["O", 0.4827, 0.6938, 0.9124], ["N", 0.1621, 0.8547, 0.9578], ["Y", 0.6158, 0.8999, 0.8305], ["O", 0.1809, 0.0376, 0.9113], ["O", 0.1486, 0.7537, 0.7957], ["Sc", 0.025, 0.7593, 0.7654], ["O", 0.8406, 0.6723, 0.6304], ["Y", 0.8866, 0.9967, 0.7699], ["Sc", 0.5135, 0.8641, 0.937], ["O", 0.002, 0.21, 0.9142], ["N", 0.6928, 0.8262, 0.7443], ["O", 0.4872, 0.0015, 0.961], ["N", 0.4529, 0.5331, 0.631], ["O", 0.3426, 0.6789, 0.9608], ["N", 0.5324, 0.0703, 0.6771], ["Sc", 0.3566, 0.7167, 0.8793], ["O", 0.2903, 0.2507, 0.7403], ["O", 0.6931, 0.3471, 0.9597], ["O", 0.5005, 0.5071, 0.9591]]}, "structure_after_r2scan": {"lattice_angstrom": [[9.567, 5.524, 0.0], [-9.567, 5.524, 0.0], [0.0, 0.0, 47.453]], "sites_fractional": [["Ga", 0.0099, 0.4966, 0.5884], ["Ga", 0.1636, 0.8328, 0.594], ["Ga", 0.0015, 0.0009, 0.5931], ["Ga", 0.1602, 0.3237, 0.5909], ["Ga", 0.3394, 0.663, 0.5806], ["Ga", 0.34, 0.1717, 0.5963], ["Ga", 0.489, 0.4989, 0.594], ["Ga", 0.6681, 0.8316, 0.5937], ["Ga", 0.488, 0.9873, 0.5908], ["Ga", 0.6644, 0.3336, 0.5923], ["Ga", 0.8336, 0.6673, 0.5905], ["Ga", 0.825, 0.1629, 0.5917], ["N", 0.1727, 0.6703, 0.5768], ["N", 0.329, 0.9992, 0.5787], ["N", 0.1697, 0.1618, 0.5784], ["N", 0.3242, 0.4895, 0.5755], ["N", 0.5063, 0.832, 0.5762], ["N", 0.5015, 0.3385, 0.5788], ["N", 0.664, 0.6645, 0.5789], ["N", 0.8327, 0.9986, 0.5789], ["N", 0.657, 0.1612, 0.5788], ["N", 0.8392, 0.5003, 0.5783], ["N", 0.9995, 0.8336, 0.5782], ["N", 0.9939, 0.324, 0.5769], ["Ga", 0.1655, 0.6684, 0.5354], ["Ga", 0.3321, 0.001, 0.5377], ["Ga", 0.1677, 0.1649, 0.5376], ["Ga", 0.3325, 0.4953, 0.535], ["Ga", 0.5043, 0.8365, 0.5352], ["Ga", 0.4994, 0.3334, 0.5378], ["Ga", 0.6658, 0.6663, 0.5375], ["Ga", 0.8339, 0.9997, 0.5375], ["Ga", 0.6656, 0.1666, 0.5372], ["Ga", 0.8331, 0.4999, 0.5369], ["Ga", 0.0003, 0.8343, 0.5372], ["Ga", 0.9993, 0.3311, 0.5362], ["N", 0.0, 0.5, 0.523], ["N", 0.1667, 0.8333, 0.523], ["N", 0.0, 0.0, 0.523], ["N", 0.1667, 0.3333, 0.523], ["N", 0.3333, 0.6667, 0.523], ["N", 0.3333, 0.1667, 0.523], ["N", 0.5, 0.5, 0.523], ["N", 0.6667, 0.8333, 0.523], ["N", 0.5, 0.0, 0.523], ["N", 0.6667, 0.3333, 0.523], ["N", 0.8333, 0.6667, 0.523], ["N", 0.8333, 0.1667, 0.523], ["Ga", 0.0, 0.5, 0.4818], ["Ga", 0.1667, 0.8333, 0.4818], ["Ga", 0.0, 0.0, 0.4818], ["Ga", 0.1667, 0.3333, 0.4818], ["Ga", 0.3333, 0.6667, 0.4818], ["Ga", 0.3333, 0.1667, 0.4818], ["Ga", 0.5, 0.5, 0.4818], ["Ga", 0.6667, 0.8333, 0.4818], ["Ga", 0.5, 0.0, 0.4818], ["Ga", 0.6667, 0.3333, 0.4818], ["Ga", 0.8333, 0.6667, 0.4818], ["Ga", 0.8333, 0.1667, 0.4818], ["N", 0.1667, 0.6667, 0.4683], ["N", 0.3333, 1.0, 0.4683], ["N", 0.1667, 0.1667, 0.4683], ["N", 0.3333, 0.5, 0.4683], ["N", 0.5, 0.8333, 0.4683], ["N", 0.5, 0.3333, 0.4683], ["N", 0.6667, 0.6667, 0.4683], ["N", 0.8333, 1.0, 0.4683], ["N", 0.6667, 0.1667, 0.4683], ["N", 0.8333, 0.5, 0.4683], ["N", 0.0, 0.8333, 0.4683], ["N", 1.0, 0.3333, 0.4683], ["Ga", 0.1667, 0.6667, 0.4271], ["Ga", 0.3333, 1.0, 0.4271], ["Ga", 0.1667, 0.1667, 0.4271], ["Ga", 0.3333, 0.5, 0.4271], ["Ga", 0.5, 0.8333, 0.4271], ["Ga", 0.5, 0.3333, 0.4271], ["Ga", 0.6667, 0.6667, 0.4271], ["Ga", 0.8333, 1.0, 0.4271], ["Ga", 0.6667, 0.1667, 0.4271], ["Ga", 0.8333, 0.5, 0.4271], ["Ga", 0.0, 0.8333, 0.4271], ["Ga", 1.0, 0.3333, 0.4271], ["N", 0.0, 0.5, 0.4136], ["N", 0.1667, 0.8333, 0.4136], ["N", 0.0, 0.0, 0.4136], ["N", 0.1667, 0.3333, 0.4136], ["N", 0.3333, 0.6667, 0.4136], ["N", 0.3333, 0.1667, 0.4136], ["N", 0.5, 0.5, 0.4136], ["N", 0.6667, 0.8333, 0.4136], ["N", 0.5, 0.0, 0.4136], ["N", 0.6667, 0.3333, 0.4136], ["N", 0.8333, 0.6667, 0.4136], ["N", 0.8333, 0.1667, 0.4136], ["Ga", 0.0, 0.5, 0.3723], ["Ga", 0.1667, 0.8333, 0.3723], ["Ga", 0.0, 0.0, 0.3723], ["Ga", 0.1667, 0.3333, 0.3723], ["Ga", 0.3333, 0.6667, 0.3723], ["Ga", 0.3333, 0.1667, 0.3723], ["Ga", 0.5, 0.5, 0.3723], ["Ga", 0.6667, 0.8333, 0.3723], ["Ga", 0.5, 0.0, 0.3723], ["Ga", 0.6667, 0.3333, 0.3723], ["Ga", 0.8333, 0.6667, 0.3723], ["Ga", 0.8333, 0.1667, 0.3723], ["N", 0.1667, 0.6667, 0.3589], ["N", 0.3333, 1.0, 0.3589], ["N", 0.1667, 0.1667, 0.3589], ["N", 0.3333, 0.5, 0.3589], ["N", 0.5, 0.8333, 0.3589], ["N", 0.5, 0.3333, 0.3589], ["N", 0.6667, 0.6667, 0.3589], ["N", 0.8333, 1.0, 0.3589], ["N", 0.6667, 0.1667, 0.3589], ["N", 0.8333, 0.5, 0.3589], ["N", 0.0, 0.8333, 0.3589], ["N", 1.0, 0.3333, 0.3589], ["H", 0.3333, 1.0, 0.3374], ["H", 0.1667, 0.1667, 0.3374], ["H", 0.3333, 0.5, 0.3374], ["H", 0.5, 0.8333, 0.3374], ["H", 0.6667, 0.6667, 0.3374], ["H", 0.6667, 0.1667, 0.3374], ["H", 0.8333, 0.5, 0.3374], ["H", 0.0, 0.8333, 0.3374], ["H", 1.0, 0.3333, 0.3374], ["Ga", 0.0032, 0.5009, 0.0003], ["Ga", 0.1668, 0.8391, 0.9969], ["Ga", 0.0008, 0.0026, 0.9981], ["Ga", 0.1688, 0.3378, 0.9997], ["Ga", 0.3346, 0.6709, 0.0001], ["Ga", 0.3344, 0.1704, 0.9987], ["Ga", 0.4987, 0.5009, 0.9983], ["Ga", 0.6656, 0.8372, 0.0002], ["Ga", 0.499, 0.0031, 0.9997], ["Ga", 0.6692, 0.3338, 0.9987], ["Ga", 0.8352, 0.6693, 0.0072], ["Ga", 0.8331, 0.1652, 0.0025], ["N", 0.1674, 0.6712, 0.0129], ["N", 0.3325, 0.0038, 0.0131], ["N", 0.1683, 0.1698, 0.013], ["N", 0.3363, 0.5045, 0.0134], ["N", 0.4998, 0.8366, 0.0138], ["N", 0.5034, 0.337, 0.0123], ["N", 0.6654, 0.6676, 0.0128], ["N", 0.8341, 0.9985, 0.0144], ["N", 0.6659, 0.1687, 0.0138], ["N", 0.8347, 0.5008, 0.0135], ["N", 0.0014, 0.837, 0.0138], ["N", 0.0018, 0.3346, 0.0141], ["Ga", 0.1673, 0.6682, 0.054], ["Ga", 0.3331, 0.0006, 0.054], ["Ga", 0.1671, 0.1672, 0.054], ["Ga", 0.3335, 0.5006, 0.0544], ["Ga", 0.4996, 0.8341, 0.0546], ["Ga", 0.5, 0.3333, 0.0538], ["Ga", 0.6643, 0.6666, 0.055], ["Ga", 0.834, 0.9995, 0.0548], ["Ga", 0.6658, 0.1664, 0.0547], ["Ga", 0.8334, 0.498, 0.0552], ["Ga", 0.0029, 0.8363, 0.055], ["Ga", 0.001, 0.3335, 0.0548], ["N", 0.0, 0.5, 0.0682], ["N", 0.1667, 0.8333, 0.0682], ["N", 0.0, 0.0, 0.0682], ["N", 0.1667, 0.3333, 0.0682], ["N", 0.3333, 0.6667, 0.0682], ["N", 0.3333, 0.1667, 0.0682], ["N", 0.5, 0.5, 0.0682], ["N", 0.6667, 0.8333, 0.0682], ["N", 0.5, 0.0, 0.0682], ["N", 0.6667, 0.3333, 0.0682], ["N", 0.8333, 0.6667, 0.0682], ["N", 0.8333, 0.1667, 0.0682], ["Ga", 0.0, 0.5, 0.1095], ["Ga", 0.1667, 0.8333, 0.1095], ["Ga", 0.0, 0.0, 0.1095], ["Ga", 0.1667, 0.3333, 0.1095], ["Ga", 0.3333, 0.6667, 0.1095], ["Ga", 0.3333, 0.1667, 0.1095], ["Ga", 0.5, 0.5, 0.1095], ["Ga", 0.6667, 0.8333, 0.1095], ["Ga", 0.5, 0.0, 0.1095], ["Ga", 0.6667, 0.3333, 0.1095], ["Ga", 0.8333, 0.6667, 0.1095], ["Ga", 0.8333, 0.1667, 0.1095], ["N", 0.1667, 0.6667, 0.123], ["N", 0.3333, 1.0, 0.123], ["N", 0.1667, 0.1667, 0.123], ["N", 0.3333, 0.5, 0.123], ["N", 0.5, 0.8333, 0.123], ["N", 0.5, 0.3333, 0.123], ["N", 0.6667, 0.6667, 0.123], ["N", 0.8333, 1.0, 0.123], ["N", 0.6667, 0.1667, 0.123], ["N", 0.8333, 0.5, 0.123], ["N", 0.0, 0.8333, 0.123], ["N", 1.0, 0.3333, 0.123], ["Ga", 0.1667, 0.6667, 0.1642], ["Ga", 0.3333, 1.0, 0.1642], ["Ga", 0.1667, 0.1667, 0.1642], ["Ga", 0.3333, 0.5, 0.1642], ["Ga", 0.5, 0.8333, 0.1642], ["Ga", 0.5, 0.3333, 0.1642], ["Ga", 0.6667, 0.6667, 0.1642], ["Ga", 0.8333, 1.0, 0.1642], ["Ga", 0.6667, 0.1667, 0.1642], ["Ga", 0.8333, 0.5, 0.1642], ["Ga", 0.0, 0.8333, 0.1642], ["Ga", 1.0, 0.3333, 0.1642], ["N", 0.0, 0.5, 0.1777], ["N", 0.1667, 0.8333, 0.1777], ["N", 0.0, 0.0, 0.1777], ["N", 0.1667, 0.3333, 0.1777], ["N", 0.3333, 0.6667, 0.1777], ["N", 0.3333, 0.1667, 0.1777], ["N", 0.5, 0.5, 0.1777], ["N", 0.6667, 0.8333, 0.1777], ["N", 0.5, 0.0, 0.1777], ["N", 0.6667, 0.3333, 0.1777], ["N", 0.8333, 0.6667, 0.1777], ["N", 0.8333, 0.1667, 0.1777], ["Ga", 0.0, 0.5, 0.2189], ["Ga", 0.1667, 0.8333, 0.2189], ["Ga", 0.0, 0.0, 0.2189], ["Ga", 0.1667, 0.3333, 0.2189], ["Ga", 0.3333, 0.6667, 0.2189], ["Ga", 0.3333, 0.1667, 0.2189], ["Ga", 0.5, 0.5, 0.2189], ["Ga", 0.6667, 0.8333, 0.2189], ["Ga", 0.5, 0.0, 0.2189], ["Ga", 0.6667, 0.3333, 0.2189], ["Ga", 0.8333, 0.6667, 0.2189], ["Ga", 0.8333, 0.1667, 0.2189], ["N", 0.1667, 0.6667, 0.2324], ["N", 0.3333, 1.0, 0.2324], ["N", 0.1667, 0.1667, 0.2324], ["N", 0.3333, 0.5, 0.2324], ["N", 0.5, 0.8333, 0.2324], ["N", 0.5, 0.3333, 0.2324], ["N", 0.6667, 0.6667, 0.2324], ["N", 0.8333, 1.0, 0.2324], ["N", 0.6667, 0.1667, 0.2324], ["N", 0.8333, 0.5, 0.2324], ["N", 0.0, 0.8333, 0.2324], ["N", 1.0, 0.3333, 0.2324], ["H", 0.3333, 1.0, 0.2539], ["H", 0.1667, 0.1667, 0.2539], ["H", 0.3333, 0.5, 0.2539], ["H", 0.5, 0.8333, 0.2539], ["H", 0.6667, 0.6667, 0.2539], ["H", 0.6667, 0.1667, 0.2539], ["H", 0.8333, 0.5, 0.2539], ["H", 0.0, 0.8333, 0.2539], ["H", 1.0, 0.3333, 0.2539], ["N", 0.1541, 0.8118, 0.6339], ["Y", 0.6151, 0.2973, 0.673], ["N", 0.8977, 0.8195, 0.7892], ["O", 0.6153, 0.2649, 0.7232], ["O", 0.2091, 0.0376, 0.8421], ["O", 0.7734, 0.8583, 0.8518], ["O", 0.7485, 0.1071, 0.8513], ["O", 0.051, 0.5066, 0.6267], ["N", 0.8007, 0.5732, 0.7477], ["O", 0.7976, 0.1475, 0.6306], ["O", 0.5914, 0.3592, 0.7785], ["N", 0.0585, 0.2182, 0.8531], ["O", 0.4464, 0.8958, 0.7354], ["Sc", 0.1604, 0.1801, 0.9398], ["Y", 0.2052, 0.8358, 0.8379], ["Y", 0.8734, 0.0498, 0.8789], ["O", 0.7497, 0.0399, 0.7964], ["O", 0.9652, 0.0248, 0.726], ["Sc", 0.7731, 0.3776, 0.7598], ["O", 0.5279, 0.4354, 0.685], ["O", 0.1998, 0.5362, 0.9059], ["Y", 0.1475, 0.6659, 0.9363], ["O", 0.4885, 0.6798, 0.8566], ["O", 0.4332, 0.9085, 0.8547], ["Sc", 0.0202, 0.8595, 0.6553], ["Y", 0.649, 0.705, 0.8888], ["Sc", 0.8816, 0.6183, 0.709], ["Y", 0.8494, 0.5386, 0.8812], ["Y", 0.9693, 0.1598, 0.656], ["N", 0.2156, 0.6098, 0.8411], ["O", 0.7023, 0.367, 0.6303], ["Sc", 0.1368, 0.35, 0.8877], ["Sc", 0.1626, 0.1752, 0.8232], ["O", 0.5213, 0.2474, 0.8519], ["Sc", 0.1571, 0.0648, 0.7209], ["O", 0.341, 0.8445, 0.9125], ["O", 0.2462, 0.5318, 0.782], ["Y", 0.0312, 0.4386, 0.7064], ["O", 0.8405, 0.7534, 0.6852], ["Sc", 0.339, 0.0092, 0.6527], ["N", 0.3461, 0.3629, 0.8138], ["Y", 0.3229, 0.1773, 0.8779], ["O", 0.8234, 0.1509, 0.9644], ["Sc", 0.1057, 0.5588, 0.8034], ["O", 0.8658, 0.2926, 0.7352], ["N", 0.3735, 0.1907, 0.6357], ["Y", 0.8988, 0.2246, 0.8172], ["Sc", 0.2684, 0.3639, 0.7726], ["O", 0.3406, 0.1832, 0.9591], ["Y", 0.6791, 0.6354, 0.7757], ["O", 0.0604, 0.6474, 0.7283], ["Sc", 0.3704, 0.5686, 0.8231], ["Y", 0.2533, 0.8361, 0.7129], ["O", 0.4602, 0.5226, 0.7547], ["Y", 0.461, 0.7268, 0.7561], ["O", 0.2371, 0.6608, 0.6853], ["O", 0.7554, 0.0124, 0.6852], ["O", 0.4649, 0.1663, 0.9085], ["O", 0.0018, 0.4882, 0.9619], ["Sc", 0.823, 0.996, 0.9419], ["Y", 0.6363, 0.0786, 0.7184], ["O", 0.7945, 0.3298, 0.8943], ["O", 0.4434, 0.9124, 0.6277], ["Y", 0.3188, 0.3438, 0.6568], ["Sc", 0.3323, 0.0071, 0.9375], ["O", 0.1404, 0.2947, 0.6285], ["Sc", 0.6291, 0.9918, 0.6509], ["O", 0.6793, 0.0063, 0.9101], ["O", 0.1926, 0.3526, 0.9611], ["O", 0.6599, 0.8322, 0.6332], ["O", 0.1565, 0.9198, 0.7444], ["Sc", 0.7948, 0.8825, 0.7085], ["N", 0.183, 0.9693, 0.6848], ["Y", 0.2532, 0.6777, 0.6423], ["O", 0.8451, 0.8741, 0.9094], ["Sc", 0.5389, 0.367, 0.8185], ["O", 0.6566, 0.8462, 0.9617], ["O", 0.0626, 0.1965, 0.7897], ["N", 0.9985, 0.004, 0.9588], ["O", 0.9819, 0.7116, 0.851], ["Y", 0.8544, 0.313, 0.9375], ["Sc", 0.8906, 0.5191, 0.6416], ["Y", 0.5442, 0.365, 0.9333], ["O", 0.9754, 0.6687, 0.9137], ["O", 0.6594, 0.5212, 0.8986], ["Sc", 0.8566, 0.7588, 0.8298], ["O", 0.9036, 0.4052, 0.7966], ["Sc", 0.3446, 0.5195, 0.9378], ["O", 0.6842, 0.5731, 0.8233], ["Y", 0.5063, 0.376, 0.7325], ["O", 0.9916, 0.9944, 0.6327], ["N", 0.8633, 0.4651, 0.6821], ["Y", 0.6491, 0.6444, 0.6526], ["Y", 0.6002, 0.1282, 0.8787], ["O", 0.2994, 0.3361, 0.9064], ["O", 0.1136, 0.3143, 0.6854], ["O", 0.5206, 0.7268, 0.7993], ["Sc", 0.0113, 0.8622, 0.9292], ["O", 0.4776, 0.6887, 0.9124], ["N", 0.155, 0.848, 0.9579], ["Y", 0.6091, 0.8952, 0.8303], ["O", 0.1755, 0.0311, 0.9114], ["O", 0.1397, 0.7479, 0.7957], ["Sc", 0.0177, 0.7554, 0.7654], ["O", 0.8366, 0.6694, 0.6304], ["Y", 0.8793, 0.9925, 0.7695], ["Sc", 0.5088, 0.8591, 0.9367], ["O", 0.997, 0.2028, 0.9143], ["N", 0.6861, 0.8215, 0.7441], ["O", 0.4813, 0.9958, 0.9612], ["N", 0.4487, 0.5288, 0.631], ["O", 0.3384, 0.6734, 0.9607], ["N", 0.525, 0.0639, 0.6773], ["Sc", 0.3494, 0.7106, 0.879], ["O", 0.2862, 0.2469, 0.7403], ["O", 0.6894, 0.344, 0.9598], ["O", 0.4967, 0.5016, 0.9591]]}, "definitions": "The barrier for holes is the channel's valence edge less the insulator's, and that for electrons is the insulator's conduction edge less the channel's. By our own rule, the glass's valence edge passes over one filled level for every 20 anions, which in oxides usually puts it 0.2 to 0.7 eV under the highest, and with nitrogen can put it further. Its conduction edge passes over up to as many empty levels that are spread over fewer than ten atoms.", "run_times": ["r²SCAN and HSE06 on the channel's crystal (4 atoms): 11 s on 16 vCPUs (Intel Xeon).", "melt, quench and vibrations of the glass with PET-MAD, 6 runs (104 atoms): 1,481 to 5,841 s each on 4 vCPUs (AMD EPYC).", "r²SCAN relaxation of the glass in the DFT code, 6 runs (104 atoms): 100 to 477 s each on 16 vCPUs (AMD EPYC).", "levels of the glass in the DFT code, once with HSE06 and twice with dielectric-dependent PBE0, 6 runs (104 atoms): 223 to 449 s each on 16 vCPUs (AMD EPYC, Intel Xeon).", "melt and quench of the insulator on the channel with PET-MAD, 10 runs (285 atoms): 625 to 1,804 s each on 16 vCPUs (AMD EPYC, Intel Xeon).", "r²SCAN relaxation of the stack in the DFT code, 10 runs (375 atoms): 443 to 846 s each on 16 vCPUs (Intel Xeon)."]}